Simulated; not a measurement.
{"formula": "PbNiIn2O6", "space_group": "R3", "property": "refractive index and optical absorption", "method": {"name": "r²SCAN+U by independent particles, moved to HSE06's gap, without excitons, local fields, phonons or spin–orbit coupling", "program": "dft", "known_error": "We have no test on magnets, and in our tests on 54 other crystals with direct gaps over 1.2 eV, it missed the refractive index measured below the gap by 3% on average."}, "notes": ["The onsets share the error of HSE06's gap. In our tests on 44 magnetic insulators of 3d metals, HSE06 missed the measured gap, mostly an edge of absorption, by 0.7 eV on average, and was usually too wide.", "The remaining notes are on the crystal's structure and ground state.", "In our tests on oxides of divalent Mn or Ni, the gap in r²SCAN with a U was mostly too narrow, by up to 1.8 eV.", "r²SCAN+U can choose the wrong magnetic order, or give one to a crystal that really has none."], "caution": "Some of these results are doubtful; see the notes after them.", "structure": {"cell": {"a": 5.456, "c": 14.444}, "sites": [["Pb", "3a", 0, 0, 0], ["Ni", "3a", 0, 0, 0.495], ["In", "3a", 0, 0, 0.2824], ["In", "3a", 0, 0, 0.7879], ["O", "9b", 0.0374, 0.6796, 0.5594], ["O", "9b", 0.0433, 0.3757, 0.0618]], "relaxed_in": "r²SCAN+U (U = 2.4 eV on Ni)", "starting_structure": "a calculated one from the Alexandria database"}, "values": {"refractive_index_at_long_wavelengths": 2.2, "electronic_permittivity": 4.86, "refractive_index_at_589_nm": 2.36, "refractive_index_at_589_nm_by_polarisation": {"across c": 2.37, "along c": 2.34}, "birefringence_at_long_wavelengths": 0.04, "birefringence_at_589_nm": 0.029, "abbe_number": null, "onset_of_direct_absorption_at_1_per_μm_eV": 2.41, "onset_above_band_gap_eV": 0.74, "onset_of_direct_absorption_at_10_per_μm_eV": 3.14, "direct_absorption_at_589_nm_per_μm": 0.22, "efficiency_of_an_ideal_solar_cell_0.5_μm_thick_by_direct_absorption_percent": 12.1}, "ground_state": {"method": "r²SCAN+U", "program": "dft", "energy_above_hull_meV_per_atom": 41, "magnetic_order": "antiferromagnetic"}, "notes_on_the_results": {"notes": ["Every transition is moved up by 0.84 eV, which makes the least direct gap 1.67 eV, as in HSE06. That is also its band gap.", "The transition across r²SCAN+U's least direct gap is weak: its Kane energy 2|p|²/m is 0.01 eV, as a mean over polarisations (0.02 across c and 0.00 along c). That is summed over the 2 transitions within about 0.03 eV of the lowest. The first transition at that point whose mean Kane energy is 1 eV or more lies 0.85 eV higher.", "Direct absorption that is under 1 per μm, but can still matter in a thick piece, begins at the least direct gap of 1.67 eV.", "Some polarisation reaches 1 per μm at 2.38 eV, and at 2.46 eV all of them do, a spread of 0.08 eV. By axis, it is first reached at 2.38 eV across c and 2.46 eV along c.", "Up to 9 eV, the mean ε₂, smoothed by 0.1 eV, has peaks of 3.6 at 3.9 eV, 3.3 at 4.5 eV, 3.5 at 7.7 eV and 3.7 at 8.7 eV.", "Light of 589 nm lies above the direct gap, so the index there is the real part of a complex one, which we haven't tested and which can change fast with the wavelength. The mean index rises by 0.1751 from 656 to 486 nm, for an Abbe number of 7.8, which doesn't count, since the crystal absorbs at or near those wavelengths.", "Sunlight (AM1.5G) offers 23.5 mA/cm² above the band gap of 1.67 eV, of which a film 500 nm thick on a mirror, with no reflection at its front, absorbs 9.7. With only the radiative loss of a perfect absorber with that gap, a film's efficiency would be 12.1%. That is as uncertain as the absorption near the edge.", "The shift exceeds the gap that it corrects, so the strength of the absorption near the edge is uncertain. Where that absorption is strong, the index is uncertain too, even at long wavelengths. In a magnet one shift for all transitions is crude, and those within an ion's own shell, which colour many such crystals, are missing. If p, d or f levels of Pb form a band edge, spin–orbit coupling mixes them, which can brighten a weak or forbidden transition, though not one that parity forbids, and can shrink the spread between polarisations."]}, "run_times": {"this_property": ["HSE06 single point (20 atoms, 32 k-points, spin-polarised): 77 s on 16 vCPUs (Intel Xeon).", "r²SCAN+U single point with independent-particle optics (20 atoms, 196 k-points, 160 bands, k·p interpolation between the k-points, spin-polarised): 98 s on 16 vCPUs (Intel Xeon).", "r²SCAN+U single point with independent-particle optics (20 atoms, 196 k-points, 1 k-point for the optics, 36 empty bands, spin-polarised): 2.1 min on 16 vCPUs (Intel Xeon).", "Together these used 81 vCPU-minutes."]}}